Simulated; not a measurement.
{"fragment": "Al(C2H5)3I", "formula": "AlC6H15I", "face": "θ-CuAl₂(101)", "about": "Part of a network of reactions for the thermal atomic layer deposition of CuAl2 on itself. The slab was cut from the crystal at rev-vdW-DF2's lattice (a = 6.044, c = 4.870 Å), and is 6.3 Å thick, with its lowest 42% of atoms held and Al and Cu outermost. In rev-vdW-DF2 its surface energy is 20% above that of the lowest face that was tried, (001), at chemical potentials midway between those of the film's equilibria with its two neighbouring solids. In rev-vdW-DF2's tests of this slab with Cl, CO and an adatom, a finer k-mesh than the energies' moved an energy of adsorption by up to 0.03 eV (2.5%), a wider cell (where the site was the same) by 0.01 eV (1.1%), and more held layers by 0.11 eV (10.4%), where the percentages are of those energies' mean size. By rev-vdW-DF2's static energies this ending would take up more Al even at the film's Al-poor limit, so a lone fragment here binds to a face that would probably be partly covered. The film is taken to be this form of the crystal, though it may grow in another, or be amorphous.", "method": "Plane-wave PAW DFT. rev-vdW-DF2 made the structures and vibrations, from starts that learned potentials proposed, and r²SCAN+rVV10, optB88-vdW and RPBE are single points on those structures. optB88-vdW is close kin to rev-vdW-DF2, so their agreement shows little, and RPBE has no dispersion, so it binds large fragments too weakly. A star marks what is adsorbed. Each fragment is alone in its cell on a clean face, where a film that grows is crowded and rough. Energies are electronic, with no zero-point energy unless they say so. The slab is Al48Cu24, with its lowest 30 atoms held, in a cell of 1.41 nm² by 27.5 Å, with a dipole correction. Its k-mesh is 2×2 shifted for structures and 3×3 shifted for energies, which are extrapolated from a Gaussian smearing of 0.2 eV. Each energy had a search for lower electronic states. rev-vdW-DF2's also tested for a magnet, and the other methods have spin only where it found one. Free molecules and solids were relaxed in rev-vdW-DF2 too, in cells and meshes of their own, and each method has one cutoff for them and the slab. Atoms count as bonded within 1.22 times the sum of their covalent radii plus 0.1 Å, and hollows of different stacking aren't told apart. Wavenumbers are with the slab held still, so by the reduced mass the stretch of a bond to one of its atoms is too low, by up to about half where that atom is much the lighter.", "search": "The learned potential PET-MAD relaxed 112 starts, which were made by docking it at random sites. It then tried 96 changes to the lowest. Another learned potential relaxed 144 more starts. DFT relaxed 4 of the proposed structures.", "known_errors": ["Against 9 binding energies of H, O and small molecules on Ru, Rh and Ir, derived from measurements, the mean absolute error was 0.33 eV (29% of the mean size) in rev-vdW-DF2, 0.49 (43%) in r²SCAN+rVV10, 0.33 (29%) in optB88-vdW and 0.29 (25%) in RPBE. In rev-vdW-DF2, all of them were too strong. RPBE's error is mostly that of NH₃ and two alkanes, which it binds too weakly or not at all. In rev-vdW-DF2, 7 differences between them of over 0.2 eV (0.61 on average) were 25% off, and 100% had the right sign. So rev-vdW-DF2 missed our pass mark (0.2 eV and 25%, with differences under 50% off and 85% right in sign). Trends between faces are barely tested. No measured case had a halogen, a precursor or a large ligand, or was on Mo or a compound.", "In all 26 whole reactions that were checked against tabulated enthalpies (of metal halides, carbonyls and RuO₄), all four methods put the way from the gaseous precursor to the film too far uphill, by a mean 1.6 to 1.9 eV a molecule (47% to 57% of the mean size). Their spread doesn't show this error, and how it's shared among the steps is unknown.", "A random 75 early fragments were searched again, about three times as hard and from another seed. In rev-vdW-DF2 that found a state over 0.1 eV lower (3% of a mean formation energy) in 6 of them, by at most 0.8 eV. The larger ones among them had had about 50 to 65 starts on PET-MAD, where later ones have 112."], "first_starts_that_became_something_else_on_PET-MAD": {"Al(C2H5)3* + I*": 20, "Al(C2H5)2I* + C2H5*": 19, "Al(C2H5)2* + C2H5* + I*": 16, "Al(C2H5)* + 2 C2H5* + I*": 1}, "formation_energy_eV": {"reaction": "Al(solid) + 6 CH4(g) + HI(g) → Al(C2H5)3I* + 5 H2(g)", "rev-vdW-DF2": 1.91, "r²SCAN+rVV10": 2.16, "optB88-vdW": 1.53, "RPBE": 3.87, "range": "2.34 eV, 99% of their mean size (0.63 eV without RPBE)", "signs": "agree"}, "in_rev-vdW-DF2": {"bonded": "I to 1 Al and 1 Cu", "bonds_to_the_slab_Å": {"I23–Al(s)": [2.7], "I23–Cu(s)": [2.91]}, "own_bonds_Å": {"Al1–C2": 2.01, "C2–C5": 1.53, "Al1–C9": 1.99, "C9–C12": 1.53, "Al1–C16": 1.98, "C16–C19": 1.54, "Al1–I23": 2.97}, "bader_charge_e": -0.72, "bader_charges_e": {"Al1": 2.21, "C2": -0.63, "C5": 0.02, "C9": -0.66, "C12": 0.03, "C16": -0.65, "C19": 0.04, "I23": -0.63}, "work_function_eV": {"clean": 4.6, "with_it": 4.6}, "d_band_centre_of_the_bonded_atoms_when_clean_eV": -3.3, "largest_move_of_a_slab_atom_Å": 0.21, "wavenumbers_cm-1": "15i 33 38 46 49 61 73 75 84 98 101 117 123 136 172 191 216 220 245 256 334 476 528 563 595 630 666 876 886 889 908 929 936 988 993 1004 1092 1170 1177 1190 1204 1217 1356 1358 1366 1369 1371 1396 1432 1434 1442 1443 1451 1459 2783 2841 2874 2884 2888 2889 2900 2920 2932 2948 2949 2970 2986 2988 2991", "poses_and_their_eV_above_it_on_the_structures_mesh": [["I to 1 Al and 1 Cu", 0.0], ["I to 1 Al and 1 Cu", 0.03]], "structure_Å": "Al1 0.00 0.00 3.61; C2 -0.22 -1.71 2.57; H3 -1.29 -1.98 2.63; H4 -0.01 -1.38 1.53; C5 0.68 -2.87 2.97; H6 0.53 -3.77 2.35; H7 1.75 -2.60 2.89; H8 0.50 -3.17 4.02; C9 -1.26 1.45 3.10; H10 -1.52 1.31 2.03; H11 -2.20 1.23 3.64; C12 -0.85 2.91 3.35; H13 -1.64 3.62 3.05; H14 0.06 3.18 2.79; H15 -0.64 3.10 4.42; C16 0.79 -0.15 5.42; H17 0.06 -0.72 6.03; H18 1.68 -0.81 5.37; C19 1.15 1.16 6.14; H20 1.88 1.75 5.56; H21 0.27 1.80 6.28; H22 1.59 0.99 7.13; I23 2.51 0.76 2.23; Cu(s) 2.91 -0.68 -0.27; Al(s) 1.49 1.62 -0.12"}, "run_times": ["a search for a fragment's poses with the learned potential PET-MAD (95 atoms): 744 s on 16 vCPUs (Intel Xeon).", "relaxations with a learned potential, and not DFT (95 atoms): 54 s on one shared H100.", "rev-vdW-DF2 relaxation of a slab, 5 runs (72 to 95 atoms): 53 to 711 s each on 16 vCPUs (AMD EPYC, Intel Xeon).", "rev-vdW-DF2 single point on a slab, with a search for lower electronic states, 3 runs (72 to 95 atoms): 17 to 289 s each on 16 vCPUs (AMD EPYC).", "r²SCAN+rVV10 single point on a slab, with a search for lower electronic states, 2 runs (72 to 95 atoms): 129 to 266 s each on 16 vCPUs (AMD EPYC, Intel Xeon).", "optB88-vdW single point on a slab, with a search for lower electronic states, 2 runs (72 to 95 atoms): 40 to 52 s each on 16 vCPUs (AMD EPYC).", "RPBE single point on a slab, with a search for lower electronic states, 2 runs (72 to 95 atoms): 37 to 56 s each on 16 vCPUs (AMD EPYC).", "rev-vdW-DF2 force constants of an adsorbate by finite differences in the DFT code, 4 runs (95 atoms): 572 to 1,047 s each on 16 vCPUs (AMD EPYC)."]}